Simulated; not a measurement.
{"formula": "ScAl3C3", "space_group": "P6_3/mmc", "property": "point defect", "of": {"defect": "Zr on Sc's site"}, "method": {"name": "r²SCAN supercell at one k-point, searched from several starting structures in PBEsol, corrected for its size, and set against HSE06's band edges", "program": "VASP 6.6.1, with our DFT code for the band edges and the permittivity, and pydefect 0.10.1 for the correction", "known_error": "Twenty donors' levels were 0.15 eV from measured ones on average, but the seven deeper than 0.1 eV were 0.4 off and the worst 1.4; formation energies were 0.5 eV off for Schottky and Frenkel pairs, nearly all in halides, and a like calculation of neutral oxygen vacancies was 0.8 eV off."}, "notes": ["Charges from +1 to −3 were calculated, in a supercell of 126 atoms whose images lie 10.0 Å apart. There, at one mean-value k-point, away from Γ, VASP relaxed 17 defect structures with PBEsol, and then, with r²SCAN, the best at each charge that the defect held. A relaxation stops, often at its first step in the second functional, once it is predicted to gain under 4 meV more in the first or 8 meV in the second, and that gain is counted. One that runs out of steps may have up to 50 meV left. The size correction (after Kumagai and Oba) uses a static permittivity of 22 to over 200 by axis.", "Where Zr has a partly filled d or f shell, its levels are less sure, since r²SCAN misplaces such a shell.", "Only the nearest neighbours are listed, so longer bonds may be left out.", "The remaining notes are on the crystal's structure and ground state.", "In an intermetallic compound, boride, carbide or silicide of a transition metal, the gap in r²SCAN can be too wide as well as too narrow."], "structure": {"cell": {"a": 3.346, "c": 16.722}, "sites": [["Sc", "2a", 0, 0, 0], ["Al", "2c", "1/3", "2/3", 0.25], ["Al", "4f", "1/3", "2/3", 0.6295], ["C", "2d", "1/3", "2/3", 0.75], ["C", "4f", "1/3", "2/3", 0.0869]], "relaxed_in": "r²SCAN", "starting_structure": "a measured one from the Crystallography Open Database"}, "values": {"host_band_gap_eV": 0.74, "stable_charges": [1, 0], "transition_levels": [{"charges": "+1/0", "above_valence_band_eV": 0.73, "below_conduction_band_eV": 0.01}], "formation_energy_with_fermi_level_at_valence_band_top_eV": {"+1": -0.59, "0": 0.15, "-1": 1.07, "-2": 2.08, "-3": 3.22}, "formation_energy_with_fermi_level_in_mid_gap_eV": -0.21, "growth_for_these_energies": {"favours_the_defect": "most", "chemical_potentials_from_elements_at_0_K_eV": {"Zr": -1.82, "Sc": -1.99}, "in_equilibrium_with": ["solid Al₄C₃ from the Materials Project", "solid ZrAl₃ from the Materials Project", "solid Zr₂Al₃C₄ from the Materials Project"]}, "unpaired_electrons": {"+1": 0, "0": 1}}, "ground_state": {"method": "r²SCAN", "program": "our DFT code", "energy_above_hull_meV_per_atom": 0, "magnetic_order": "none"}, "notes_on_the_results": {"notes": ["Aligned by the mean electrostatic potential, HSE06's valence-band top lies 0.35 eV below r²SCAN's, and its conduction-band bottom 0.10 eV above r²SCAN's, whose gap is 0.29 eV with the supercell's settings. Unless it is said below, a deep level stays put while those edges move, so its depth changes by that edge's shift.", "No negative state was found to be stable in the gap (though the crossing (0/−1) lies only 0.17 eV inside the conduction band).", "At a charge of +1, it has 6 C at 2.40 Å and 6 Al at 2.93 Å, where Sc had 6 C at 2.42 Å and 6 Al at 2.90 Å. At a charge of 0, with one unpaired electron and 52% of the atoms' spin on one Zr and two Sc, it has 6 C at 2.36 to 2.45 Å and 6 Al at 2.92 to 2.95 Å, where Sc had 6 C at 2.42 Å and 6 Al at 2.90 Å.", "With the Fermi level less than 0.59 eV above the valence-band top its energy is below zero, so it would form until it had pushed the Fermi level back."]}, "run_times": {"this_property": ["Our DFT code, r²SCAN single point (14 atoms, 98 k-points): 6 s on 4 vCPUs (AMD EPYC).", "Our DFT code, HSE06 single point (14 atoms, 128 k-points): 22 s on 16 vCPUs (AMD EPYC).", "Our DFT code, r²SCAN single point with band energies (14 atoms, 162 k-points, bands at 4 k-points): 6 s on 4 vCPUs (AMD EPYC).", "Our DFT code, r²SCAN DFPT Γ-point phonons, permittivity and Born charges with their ground state (14 atoms, 128 k-points, 363-point k-mesh for the density and further k-points of its own for the field's response): 25 s on 16 vCPUs (AMD EPYC).", "Our DFT code, r²SCAN DFPT Γ-point phonons with their ground state (14 atoms, 507 k-points): 32 s on 16 vCPUs (AMD EPYC).", "pydefect, finite-size charge corrections, 19 runs: 3 to 7 s each on 4 vCPUs (AMD EPYC), summing to 93 s.", "Its runs, timed or not, include those on the perfect crystal, and any on an element, but not those behind its hull of competing phases."]}}